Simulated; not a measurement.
{"formula": "Nb3WSe8", "space_group": "Cm", "property": "electric field gradients and quadrupole couplings", "method": {"name": "r²SCAN+rVV10", "program": "dft", "known_error": "In our tests on 74 crystals, none a known magnet or with a U, 83 quadrupole couplings lay typically 10% from the measured ones, but small ones can be far off, and in four salts with nearly degenerate d orbitals Fe's Mössbauer splittings were mostly 1.6 to 3 times too large."}, "notes": ["The gradients are for atoms at rest. Vzz is the tensor's principal value of largest size. A coupling is the size of eQVzz/h, for the isotope's tabulated quadrupole moment Q (Stone, IAEA, INDC(NDS)-0833, 2021). A site's number counts its element's sites in the structure's order.", "Spin–orbit coupling is left out, which can move the gradients at and beside W. In our tests it moved some heavy elements' by next to nothing, and Bi's in Bi₂Se₃ by over half.", "We haven't compared a gradient at W with measurement, so the known error doesn't cover it.", "The gradients are those of the magnetic state, whose order, uneven filling of the orbitals or slight distortion can give a site a gradient or an asymmetry that the structure's symmetry forbids. Where it makes a site's atoms differ, the largest is given. An NQR line leaves out the hyperfine field of that order, which would split it.", "The remaining notes are on the crystal's structure and ground state.", "r²SCAN+rVV10 can give a metal moments that are too large, or that the real one lacks, and can choose the wrong order."], "caution": "The crystal's structure or ground state is in some doubt; see the notes after the results.", "structure": {"cell": {"a": 25.885, "b": 3.423, "c": 5.935, "beta": 94.3}, "sites": [["Nb", "2a", 0, 0, 0], ["Nb", "2a", 0.2501, 0, 0.7396], ["Nb", "2a", 0.4998, 0, 0.5026], ["W", "2a", 0.7502, 0, 0.2614], ["Se", "2a", 0.0649, 0, 0.3554], ["Se", "2a", 0.1878, 0, 0.0678], ["Se", "2a", 0.3126, 0, 0.1087], ["Se", "2a", 0.4346, 0, 0.8126], ["Se", "2a", 0.5656, 0, 0.8553], ["Se", "2a", 0.6848, 0, 0.5579], ["Se", "2a", 0.8157, 0, 0.6009], ["Se", "2a", 0.9351, 0, 0.3126]], "relaxed_in": "r²SCAN+rVV10", "starting_structure": "a calculated one from the Alexandria database"}, "values": {"sites": {"Nb1": {"Vzz_1e21_V_per_m2": -7.59, "asymmetry": 0.03, "Vzz_axis": "at 49° to its shortest bond (to Se)", "isotope": "93Nb", "quadrupole_coupling_size_MHz": 58.8, "highest_NQR_line_MHz": 9.79}, "Nb2": {"Vzz_1e21_V_per_m2": -7.21, "asymmetry": 0.32, "Vzz_axis": "at 49° to its shortest bond (to Se)", "isotope": "93Nb", "quadrupole_coupling_size_MHz": 55.8, "highest_NQR_line_MHz": 9.21}, "Nb3": {"Vzz_1e21_V_per_m2": -7.45, "asymmetry": 0.15, "Vzz_axis": "at 49° to its shortest bond (to Se)", "isotope": "93Nb", "quadrupole_coupling_size_MHz": 57.7, "highest_NQR_line_MHz": 9.59}, "W": {"Vzz_1e21_V_per_m2": -17.6, "asymmetry": 0.24}, "Se1": {"Vzz_1e21_V_per_m2": -5.24, "asymmetry": 0.09}, "Se2": {"Vzz_1e21_V_per_m2": -12.0, "asymmetry": 0.44}, "Se3": {"Vzz_1e21_V_per_m2": -11.6, "asymmetry": 0.44}, "Se4": {"Vzz_1e21_V_per_m2": -6.13, "asymmetry": 0.04}, "Se5": {"Vzz_1e21_V_per_m2": -5.89, "asymmetry": 0.0}, "Se6": {"Vzz_1e21_V_per_m2": 7.0, "asymmetry": 0.68}, "Se7": {"Vzz_1e21_V_per_m2": 6.96, "asymmetry": 0.64}, "Se8": {"Vzz_1e21_V_per_m2": -5.37, "asymmetry": 0.11}}}, "ground_state": {"method": "r²SCAN+rVV10", "program": "dft", "energy_above_hull_meV_per_atom": 12, "magnetic_order": "antiferromagnetic"}, "notes_on_the_results": {"notes": ["By Löwdin's projections, Nb1's d orbitals hold 4.10 electrons, and dxy + dx²−y² − (dxz + dyz)/2 − dz² is −0.04, with z along the axis of Vzz; Nb2's d orbitals hold 4.15 electrons, and dxy + dx²−y² − (dxz + dyz)/2 − dz² is −0.03, with z along the axis of Vzz; Nb3's d orbitals hold 4.10 electrons, and dxy + dx²−y² − (dxz + dyz)/2 − dz² is −0.03, with z along the axis of Vzz. These counts move charge from anions to cations, so they compare only between sites with like neighbours, and to about 0.03 electron. A positive imbalance makes Vzz more positive, but uneven p orbitals, which aren't counted, often outweigh it.", "At W, Se1, Se2, Se3, Se4, Se5, Se6, Se7 and Se8, a coarser mesh of k-points may change the gradient by up to a quarter, or by 0.04 × 10²¹ V/m² where it is small.", "The remaining notes are on the crystal's structure and ground state.", "The ground state's bands, in r²SCAN+rVV10, touch or overlap only slightly, and that functional can close a real gap."]}, "run_times": {"this_property": ["r²SCAN+rVV10 single point with electric field gradients, 2 runs (24 atoms, spin-polarised): 3.0 min (225 k-points) and 7.2 min (400 k-points) on 16 vCPUs (AMD EPYC).", "r²SCAN+rVV10 single point (24 atoms, 196 k-points, spin-polarised): 3.4 min on 16 vCPUs (AMD EPYC).", "Together these used 3.6 vCPU-hours."]}}